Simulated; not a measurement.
{"formula": "Sm3Cu3Sb4", "space_group": "I-43d", "property": "orbital make-up of the electronic states", "method": {"name": "r²SCAN, with Löwdin's projections of the states", "program": "our DFT code", "known_error": "In our tests on 61 crystals, our DFT code and VASP agreed within 0.05 eV on a centre and 1 point on a share nine times in ten, but another choice of orbitals often changes a share by 10 to 60% of itself, and typically moves a centre by 0.1 eV, or by 0.3 for an early metal's d and 0.7 for a metal's p."}, "notes": ["Our DFT code projects the states on free atoms' orbitals, made orthogonal by Löwdin's method, and our own script averages over energy, so counts and shares are approximate.", "A shell's centre is the mean energy of the middle 80% of its filled states, over all its element's atoms, and its marks are the means around their 10% and 90% points. Its count includes its share of the bonds, so a formally empty shell has one too.", "Energies are from the valence-band top, and states are counted down to −12 eV, or −17 for Sm 5d, Sb 5s and Sb 5p. A shell may have gaps between its marks, so its centre is a mean and needn't be a level. Weight in a distant band can pull a mark far out, and the centre too.", "The shares of the highest filled and the lowest empty state are means over any states that are degenerate with them. Those within 0.3 eV can differ, since a flatter band nearby can outweigh that state.", "The rest of the states lies in shells that aren't named, such as most elements' outer s, or in no orbital, as between the atoms. Most metals' empty p shells aren't projected on, so their neighbours' counts and shares take in part of that weight.", "The d shell of Sm is wide enough to take in part of the neighbours' states, so its weight in the filled states can be too high.", "These states are calculated without spin–orbit coupling, which would split Sb 5p.", "The remaining notes are on the crystal's structure and ground state.", "Sm is calculated as trivalent, with its 4f electrons held in the core, so their moment and levels are left out. Its PAW file is pslibrary's, regenerated with an added f projector that was set by agreement with VASP.", "Sm's empty 4f level may really lie below the conduction band, and narrow the gap.", "With spin–orbit coupling a gap in r²SCAN is usually too narrow, so it needn't be nearer the real one than the gap without.", "The ground state's values with spin–orbit coupling are our DFT code's without it, plus the changes that VASP finds in r²SCAN, since our DFT code can't add it with our PAW files that hold 4f electrons in the core."], "caution": "The crystal's structure or ground state is in some doubt; see the notes after the results.", "structure": {"cell": {"a": 9.663}, "sites": [["Sm", "12a", 0.375, 0, 0.25], ["Cu", "12b", 0.875, 0, 0.25], ["Sb", "16c", 0.0786, 0.0786, 0.0786]], "relaxed_in": "r²SCAN", "starting_structure": "a calculated one from the Materials Project"}, "values": {"filled_shells": {"Sm 5d": {"electrons_per_atom": 2.3, "centre_eV": -2.68, "lower_mark_eV": null, "upper_mark_eV": -0.7}, "Cu 3d": {"electrons_per_atom": 9.7, "centre_eV": -3.44, "lower_mark_eV": -4.1, "upper_mark_eV": -2.4}, "Sb 5s": {"electrons_per_atom": 1.6, "centre_eV": -9.47, "lower_mark_eV": -10.5, "upper_mark_eV": -5.3}, "Sb 5p": {"electrons_per_atom": 3.8, "centre_eV": -2.74, "lower_mark_eV": -5.1, "upper_mark_eV": -0.7}}, "shares_within_0.3_eV_of_the_valence_band_top_percent": {"Sb 5p": 62, "Sm 5d": 25, "Cu 3d": 6, "Sb 5s": 1, "the rest": 6}, "shares_within_0.3_eV_of_the_conduction_band_bottom_percent": {"Sm 5d": 61, "Sb 5p": 17, "Cu 3d": 8, "Sb 5s": 1, "the rest": 13}, "shares_of_the_highest_filled_state_percent": {"Sb 5p": 61, "Sm 5d": 28, "Cu 3d": 4, "Sb 5s": 1, "the rest": 6}, "shares_of_the_lowest_empty_state_percent": {"Sm 5d": 63, "Sb 5p": 14, "Cu 3d": 10, "the rest": 14}}, "ground_state": {"method": "r²SCAN", "program": "our DFT code", "energy_above_hull_meV_per_atom": 0, "magnetic_order_without_4f_moments": "none"}, "notes_on_the_results": {"notes": ["Part of Sm 5d lies far down, among the s bands, which pull its lower mark down to −7.6 eV, so that isn't given as a value.", "The remaining notes are on the crystal's structure and ground state.", "The ground state's band edges weren't searched for again with spin–orbit coupling, so its gap with that may be too wide.", "Without spin–orbit coupling, a narrow gap in r²SCAN of a compound of Sb, Te, Hg or Tl can be too wide as well as too narrow."]}, "run_times": {"this_property": ["Our DFT code, r²SCAN single point with density of states (20 atoms, 5×5×5 k-mesh, 8×8×8 k-mesh for the density of states): 81 s on 16 vCPUs (AMD EPYC)."]}}